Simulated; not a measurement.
{"formula": "Au5InSb", "space_group": "P4/mmm", "property": "Bader charges", "method": {"name": "r²SCAN, with Bader's analysis of the density", "program": "our DFT code", "known_error": "In our tests on over 100 crystals, our DFT code's and VASP's mean charges of an element differed by 0.01 e in the median, and by about 0.3 e at most, in perchlorates, where our DFT code's match a calculation with all the electrons."}, "notes": ["A Bader charge is not an oxidation state: in a salt it's usually smaller, and in an alloy it also counts how the atoms share the space.", "Our own script averages the atoms' charges, and gives any maximum of the density on a bond between two like atoms of a non-metal or metalloid to those atoms.", "Electrons between the atoms, as in an electride, count as an atom's unless the density has a maximum there.", "The values leave out spin–orbit coupling."], "values": {"mean_charges_e": {"Au": -0.31, "In": 0.93, "Sb": 0.61}, "mean_basin_volumes_Å3": {"Au": 20.9, "In": 15.3, "Sb": 22.4}}, "structure": {"cell": {"a": 4.138, "c": 8.304}, "sites": [["Au", "1a", 0, 0, 0], ["Au", "4i", 0, 0.5, 0.2573], ["In", "1c", 0.5, 0.5, 0], ["Sb", "1b", 0, 0, 0.5]], "relaxed_in": "r²SCAN", "starting_structure": "a calculated one from the Alexandria database"}, "ground_state": {"method": "r²SCAN", "program": "our DFT code", "energy_above_hull_meV_per_atom": 70, "magnetic_order": "none"}, "run_times": {"this_property": ["Our DFT code, r²SCAN single point with Bader charges (7 atoms, 576 k-points): 15 s on 4 vCPUs (AMD EPYC)."]}}